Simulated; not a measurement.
{"formula": "Bi2AuNpO8", "space_group": "P-1", "property": "effective masses", "method": {"name": "r²SCAN without spin–orbit coupling or phonons, as the bare bands' conductivity masses, averaged over each edge's carriers at 300 K", "program": "The DFT code and BoltzTraP2 26.3.1"}, "notes": ["A carrier's mass is the harmonic mean over directions.", "The distance to the next band is the least at one k-point, among the states within 0.1 eV of the edge.", "A density-of-states mass gives the effective density of states at 300 K, and can lie under the conductivity mass where a band isn't parabolic.", "Values are capped at 50 mₑ. A heavier mass is only rough, and the interpolation's noise can make it far too light.", "In reality an actinide's 5f bands are much changed by spin–orbit coupling and by correlation, which are left out, so the figures for any edge that is made of them are only a rough guide.", "Coordinates of k are in the reciprocal axes of the conventional cell.", "The remaining notes are on the crystal's structure and ground state.", "Where empty 5f levels set the gap, that in r²SCAN can be far narrower than a hybrid functional's, and we haven't tested it against measurement."], "caution": "Some of these results are doubtful; see the notes after them.", "structure": {"cell": {"a": 4.749, "b": 5.058, "c": 7.483, "alpha": 86.36, "beta": 90.44, "gamma": 85.11}, "sites": [["Bi", "2i", 0.4285, 0.4741, 0.7662], ["Au", "1a", 0, 0, 0], ["Np", "1b", 0, 0, 0.5], ["O", "2i", 0.1072, 0.2919, 0.3606], ["O", "2i", 0.1893, 0.1238, 0.7759], ["O", "2i", 0.2792, 0.6797, 0.0212], ["O", "2i", 0.3401, 0.7907, 0.4437]], "relaxed_in": "r²SCAN", "starting_structure": "a calculated one from the Alexandria database"}, "values": {"electron_mass_mₑ": "over 50", "electron_masses_by_direction_mₑ": {"at 14° from [1−10]": "over 50", "at 13° from [110]": "over 50", "at 12° from c": "over 50"}, "electron_density_of_states_mass_mₑ": 31, "effective_density_of_conduction_states_at_300_K_per_cm3": 4.4e+21, "conduction_bottom_at": "zone-boundary point k = (0.5, 0.5, 0.5)", "distance_to_the_next_conduction_band_eV": 0.46, "hole_mass_mₑ": 1.6, "hole_masses_by_direction_mₑ": {"at 22° from b": 1.1, "at 19° from [011]": 1.5, "at 17° from the normal to the bc plane": 3.5}, "hole_density_of_states_mass_mₑ": 2.6, "effective_density_of_valence_states_at_300_K_per_cm3": 1.1e+20, "valence_top_at": "near k = (0.29, 0.52, 0.22)", "distance_to_the_next_valence_band_eV": 0.47}, "ground_state": {"method": "r²SCAN", "program": "dft", "energy_above_hull_meV_per_atom": 50, "magnetic_order": "none"}, "notes_on_the_results": {"notes": ["Electrons, whose edge lies at the zone-boundary point k = (0.5, 0.5, 0.5): 73 mₑ at 14° from [1−10], 220 at 13° from [110] and 420 at 12° from c, with a harmonic mean of 150. Their density-of-states mass, with all bands and valleys, is 31.2 mₑ. At the edge's own wavevector, the next band lies 0.61 eV higher. Among the states within 0.1 eV of the edge, that vertical distance falls to about 0.46 eV.", "HSE06 puts the conduction bottom at zone-boundary point k = (0, 0, 0.5), so the electrons' masses may differ from these.", "The gap of these bands, 0.80 eV, is well under HSE06's with spin–orbit coupling, 2.02, so their edges may be other states than the real ones, or have other shapes."], "on_the_method": {"known_error": "We have no test on bands as narrow as its electrons', whose masses depend strongly on the functional, and whose real carriers often hop as small polarons."}}, "run_times": {"this_property": ["r²SCAN single point with band energies, 5 runs (12 atoms, 126 k-points): from 20 s (bands at 146 k-points) to 45 s (bands at 320 k-points) on 16 vCPUs (Intel Xeon), summing to 2.3 min.", "r²SCAN single point with band energies (12 atoms, 126 k-points, bands at 1 k-point): 52 s on 4 vCPUs (Intel Xeon).", "BoltzTraP2, band interpolation and Boltzmann transport (12 atoms, 4 bands, 651 irreducible k-points): 12 s on 4 vCPUs (AMD EPYC).", "Together these used 42 vCPU-minutes."]}}